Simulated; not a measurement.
{"material": "monolayer WS₂ on Ag(111)", "family": "contacts to monolayer semiconductors", "design": {"channel": "WS2", "contact": "Ag", "face": null}, "system": "monolayer WS₂ on Ag(111)", "channel": "WS₂", "contact": "Ag", "contact_structure": "fcc", "contact_face": "(111)", "method": "One unstrained sheet on a slab of the contact, relaxed in r²SCAN+rVV10 by our DFT code, with 0.1 eV of Gaussian smearing, from a structure that the learned potential PET-MAD had chosen and relaxed. The free sheet's HSE06 band edges, with spin–orbit shifts from r²SCAN in VASP, are placed by the electrostatic potential at the sheet's innermost atoms. The values are the cells' weighted mean.", "check_against_measurements": {"summary": "Against published spectra of 18 monolayers on clean conductors (such as those of Bruix et al.), hole barriers were 0.20 eV off (root mean square, and 0.64 at worst), and the change from one channel to another 0.13 eV off, while three monolayer transistors' electron barriers (Xing et al. and Liu et al.) were 0.16 to 0.63 eV under the calculated ones. The change from one contact to another is much less sure: in those spectra it was 0.23 eV off, no better than predicting no change (0.20), and in devices, mostly of thicker flakes that were calculated as one sheet, it was 0.34 eV off against 0.42, a gain that rests on one laboratory's series, with only 5 of 14 large calculated changes measured at half their size or more. One more measured contact gave no result, as its relaxation didn't settle. A later comparison, with one spectrum each of MoSSe, WSSe, PtTe₂, phosphorene, arsenene and PbI₂ (such as that of Sakano et al.), was worse: their hole barriers were 0.38 eV off (0.73 for phosphorene), and a change of channel 0.41 eV, against 0.73 for predicting none. Beyond those, only the dichalcogenides of Mo and W, PtSe₂, InSe and GaSe were compared. The other properties, the metallic compounds and most of the other contacts weren't.", "properties": {"electron barrier": {"bar": "missed, with an error of 0.23 eV in a change of contact in spectra, against 0.20 for predicting no change, though it met the bar in devices and, over all the spectra, for a change of channel", "least_change_taken_as_resolved": "0.45 eV"}, "hole barrier": {"bar": "missed, with an error of 0.23 eV in a change of contact in spectra, against 0.20 for predicting no change, though it met the bar in devices and, over all the spectra, for a change of channel", "least_change_taken_as_resolved": "0.45 eV"}}, "failed": {"a barrier's change between two contacts, against spectra": "an error in a change of 0.23 eV, against a bar of 0.40 and 0.20 for predicting no change, though it beat that against devices"}}, "limits": "This is an ideal, clean and static contact to an undoped sheet, unlike a metal that is evaporated straight onto one. The free sheet's edges are moved rigidly, which leaves out the contact's screening of the gap and the mixing of their states. Barriers read from transistors can be far lower. Only pure Fe, Co and Ni have spin, and no charge density wave is looked for, though a contact's free top layer can relax into one. The sheet can shift one thin slab's work function by up to about 0.3 eV.", "definitions": "The electron barrier is the sheet's conduction edge less the Fermi level, and the hole barrier the Fermi level less its valence edge. The spacing is between the two facing planes of atoms. The work of separation parts the two without letting either relax.", "free_sheet": {"structure": "2H", "lattice_A": [3.17, 3.17], "ionisation_energy_eV": 5.89, "electron_affinity_eV": 3.823}, "values": {"electron_barrier_eV": 0.414, "hole_barrier_eV": 1.652, "work_function_of_slab_underside_eV": 4.582, "vacuum_level_change_on_adding_sheet_eV": -0.313, "rigid_work_of_separation_J_per_m2": 0.635, "spacing_between_outer_planes_A": 2.759}, "cells": [{"contact_thickness": "4 planes", "contact_strains": [-0.0088, -0.0088], "area_A2": 113.1, "weight": 0.5, "values": {"electron_barrier_eV": 0.436, "hole_barrier_eV": 1.631, "work_function_of_slab_underside_eV": 4.637, "vacuum_level_change_on_adding_sheet_eV": -0.35, "rigid_work_of_separation_J_per_m2": 0.599, "spacing_between_outer_planes_A": 2.771}, "largest_force_eV_per_A": 0.022, "structure_from_learned_potential": {"cell_A": [[-3.17, 10.98, 0.0], [-7.924, -8.235, 0.0], [0.0, 0.0, 27.02]], "symbols": ["W", "S", "S", "W", "S", "S", "W", "S", "S", "W", "S", "S", "W", "S", "S", "W", "S", "S", "W", "S", "S", "W", "S", "S", "W", "S", "S", "W", "S", "S", "W", "S", "S", "W", "S", "S", "W", "S", "S", "Ag", "Ag", "Ag", "Ag", "Ag", "Ag", "Ag", "Ag", "Ag", "Ag", "Ag", "Ag", "Ag", "Ag", "Ag", "Ag", "Ag", "Ag", "Ag", "Ag", "Ag", "Ag", "Ag", "Ag", "Ag", "Ag", "Ag", "Ag", "Ag", "Ag", "Ag", "Ag", "Ag", "Ag", "Ag", "Ag", "Ag", "Ag", "Ag", "Ag", "Ag", "Ag", "Ag", "Ag", "Ag", "Ag", "Ag", "Ag", "Ag", "Ag", "Ag", "Ag", "Ag", "Ag", "Ag", "Ag", "Ag", "Ag", "Ag", "Ag", "Ag", "Ag", "Ag", "Ag"], "positions_A": [[-15.475, -7.221, 18.448], [-15.47, -5.392, 20.013], [-15.482, -5.395, 16.88], [-17.058, -4.48, 18.453], [-17.05, -2.647, 20.016], [-17.054, -2.655, 16.882], [-18.635, -1.733, 18.453], [-18.637, 0.102, 20.012], [-18.629, 0.093, 16.878], [-13.887, -4.475, 18.446], [-13.885, -2.644, 20.007], [-13.887, -2.646, 16.875], [-15.471, -1.731, 18.446], [-15.472, 0.101, 20.011], [-15.468, 0.107, 16.877], [-17.054, 1.017, 18.446], [-17.057, 2.848, 20.012], [-17.056, 2.854, 16.88], [-12.302, -1.728, 18.443], [-12.307, 0.099, 20.012], [-12.308, 0.107, 16.879], [-13.89, 1.021, 18.45], [-13.89, 2.849, 20.019], [-13.886, 2.858, 16.886], [-15.471, 3.768, 18.451], [-15.471, 5.597, 20.013], [-15.465, 5.597, 16.88], [-9.129, -1.731, 18.446], [-9.134, 0.098, 20.012], [-9.139, 0.095, 16.878], [-10.723, 1.014, 18.451], [-10.718, 2.842, 20.02], [-10.725, 2.843, 16.887], [-12.302, 3.763, 18.457], [-12.299, 5.595, 20.02], [-12.291, 5.588, 16.886], [-13.881, 6.508, 18.45], [-13.886, 8.34, 20.01], [-13.878, 8.332, 16.877], [-2.341, 8.247, 14.163], [-4.354, 6.167, 14.156], [-1.617, 5.485, 14.164], [-6.344, 4.131, 14.157], [-3.594, 3.396, 14.161], [-0.823, 2.745, 14.162], [-8.296, 2.09, 14.163], [-5.546, 1.341, 14.164], [-2.766, 0.646, 14.163], [0.028, 0.013, 14.162], [-7.528, -0.682, 14.162], [-4.746, -1.399, 14.163], [-1.939, -2.075, 14.16], [-6.772, -3.411, 14.166], [-3.96, -4.102, 14.157], [-5.953, -6.133, 14.161], [-9.905, 1.601, 11.794], [-3.962, 7.777, 11.794], [-9.112, -1.144, 11.794], [-5.943, 5.719, 11.794], [-3.17, 5.032, 11.794], [-8.32, -3.889, 11.794], [-7.924, 3.66, 11.794], [-5.15, 2.974, 11.794], [-2.377, 2.287, 11.794], [-7.528, -6.634, 11.794], [-7.132, 0.915, 11.794], [-4.358, 0.229, 11.794], [-1.585, -0.458, 11.794], [-6.339, -1.83, 11.794], [-3.566, -2.516, 11.794], [-5.547, -4.575, 11.794], [-9.509, 3.202, 9.405], [-3.566, 9.378, 9.405], [-8.716, 0.458, 9.405], [-5.547, 7.32, 9.405], [-2.773, 6.634, 9.405], [-7.924, -2.287, 9.405], [-7.528, 5.261, 9.405], [-4.754, 4.575, 9.405], [-1.981, 3.889, 9.405], [-7.132, -5.032, 9.405], [-6.735, 2.516, 9.405], [-3.962, 1.83, 9.405], [-1.189, 1.144, 9.405], [-5.943, -0.229, 9.405], [-3.17, -0.915, 9.405], [-5.15, -2.974, 9.405], [-5.943, -6.176, 7.0], [0.0, 0.0, 7.0], [-8.32, 2.059, 7.0], [-1.981, -2.059, 7.0], [-2.377, 8.235, 7.0], [-7.528, -0.686, 7.0], [-3.962, -4.117, 7.0], [-4.358, 6.176, 7.0], [-1.585, 5.49, 7.0], [-6.735, -3.431, 7.0], [-6.339, 4.117, 7.0], [-3.566, 3.431, 7.0], [-0.792, 2.745, 7.0], [-5.547, 1.372, 7.0], [-2.773, 0.686, 7.0], [-4.754, -1.372, 7.0]]}, "structure_after_dft": {"cell_A": [[-3.17, 10.98, 0.0], [-7.924, -8.235, 0.0], [0.0, 0.0, 27.02]], "symbols": ["W", "S", "S", "W", "S", "S", "W", "S", "S", "W", "S", "S", "W", "S", "S", "W", "S", "S", "W", "S", "S", "W", "S", "S", "W", "S", "S", "W", "S", "S", "W", "S", "S", "W", "S", "S", "W", "S", "S", "Ag", "Ag", "Ag", "Ag", "Ag", "Ag", "Ag", "Ag", "Ag", "Ag", "Ag", "Ag", "Ag", "Ag", "Ag", "Ag", "Ag", "Ag", "Ag", "Ag", "Ag", "Ag", "Ag", "Ag", "Ag", "Ag", "Ag", "Ag", "Ag", "Ag", "Ag", "Ag", "Ag", "Ag", "Ag", "Ag", "Ag", "Ag", "Ag", "Ag", "Ag", "Ag", "Ag", "Ag", "Ag", "Ag", "Ag", "Ag", "Ag", "Ag", "Ag", "Ag", "Ag", "Ag", "Ag", "Ag", "Ag", "Ag", "Ag", "Ag", "Ag", "Ag", "Ag", "Ag"], "positions_A": [[-15.474, -7.222, 18.447], [-15.467, -5.39, 20.007], [-15.48, -5.4, 16.87], [-17.056, -4.481, 18.446], [-17.049, -2.648, 20.007], [-17.055, -2.656, 16.872], [-18.633, -1.73, 18.447], [-18.637, 0.101, 20.011], [-18.628, 0.097, 16.871], [-13.885, -4.475, 18.438], [-13.884, -2.644, 20.0], [-13.887, -2.646, 16.865], [-15.47, -1.73, 18.438], [-15.471, 0.098, 20.006], [-15.474, 0.111, 16.869], [-17.055, 1.02, 18.446], [-17.055, 2.849, 20.011], [-17.058, 2.853, 16.871], [-12.301, -1.727, 18.436], [-12.308, 0.099, 20.005], [-12.311, 0.111, 16.869], [-13.892, 1.023, 18.443], [-13.89, 2.85, 20.01], [-13.888, 2.862, 16.875], [-15.472, 3.768, 18.446], [-15.468, 5.599, 20.006], [-15.462, 5.596, 16.87], [-9.127, -1.729, 18.445], [-9.135, 0.1, 20.01], [-9.138, 0.097, 16.871], [-10.722, 1.014, 18.446], [-10.718, 2.843, 20.011], [-10.725, 2.842, 16.876], [-12.302, 3.764, 18.449], [-12.298, 5.595, 20.01], [-12.288, 5.59, 16.876], [-13.879, 6.511, 18.443], [-13.887, 8.341, 20.005], [-13.873, 8.337, 16.868], [-2.342, 8.235, 14.098], [-4.352, 6.164, 14.076], [-1.61, 5.479, 14.097], [-6.35, 4.134, 14.081], [-3.598, 3.4, 14.104], [-0.82, 2.746, 14.122], [-8.304, 2.087, 14.104], [-5.555, 1.354, 14.094], [-2.768, 0.654, 14.119], [0.027, 0.011, 14.123], [-7.525, -0.683, 14.086], [-4.741, -1.385, 14.096], [-1.936, -2.075, 14.106], [-6.758, -3.407, 14.102], [-3.954, -4.098, 14.081], [-5.951, -6.13, 14.114], [-9.905, 1.601, 11.763], [-3.962, 7.777, 11.763], [-9.112, -1.144, 11.763], [-5.943, 5.719, 11.763], [-3.17, 5.032, 11.763], [-8.32, -3.889, 11.763], [-7.924, 3.66, 11.763], [-5.15, 2.974, 11.763], [-2.377, 2.287, 11.763], [-7.528, -6.634, 11.763], [-7.132, 0.915, 11.763], [-4.358, 0.229, 11.763], [-1.585, -0.458, 11.763], [-6.339, -1.83, 11.763], [-3.566, -2.516, 11.763], [-5.547, -4.575, 11.763], [-9.509, 3.202, 9.433], [-3.566, 9.378, 9.433], [-8.716, 0.458, 9.433], [-5.547, 7.32, 9.433], [-2.773, 6.634, 9.433], [-7.924, -2.287, 9.433], [-7.528, 5.261, 9.433], [-4.754, 4.575, 9.433], [-1.981, 3.889, 9.433], [-7.132, -5.032, 9.433], [-6.735, 2.516, 9.433], [-3.962, 1.83, 9.433], [-1.189, 1.144, 9.433], [-5.943, -0.229, 9.433], [-3.17, -0.915, 9.433], [-5.15, -2.974, 9.433], [-5.943, -6.176, 7.074], [0.0, 0.0, 7.074], [-8.32, 2.059, 7.074], [-1.981, -2.059, 7.074], [-2.377, 8.235, 7.074], [-7.528, -0.686, 7.074], [-3.962, -4.117, 7.074], [-4.358, 6.176, 7.074], [-1.585, 5.49, 7.074], [-6.735, -3.431, 7.074], [-6.339, 4.117, 7.074], [-3.566, 3.431, 7.074], [-0.792, 2.745, 7.074], [-5.547, 1.372, 7.074], [-2.773, 0.686, 7.074], [-4.754, -1.372, 7.074]]}}, {"contact_thickness": "5 planes", "contact_strains": [-0.0088, -0.0088], "area_A2": 113.1, "weight": 0.5, "values": {"electron_barrier_eV": 0.392, "hole_barrier_eV": 1.674, "work_function_of_slab_underside_eV": 4.526, "vacuum_level_change_on_adding_sheet_eV": -0.276, "rigid_work_of_separation_J_per_m2": 0.67, "spacing_between_outer_planes_A": 2.748}, "largest_force_eV_per_A": 0.032, "structure_from_learned_potential": {"cell_A": [[-3.17, 10.98, 0.0], [-7.924, -8.235, 0.0], [0.0, 0.0, 29.429]], "symbols": ["W", "S", "S", "W", "S", "S", "W", "S", "S", "W", "S", "S", "W", "S", "S", "W", "S", "S", "W", "S", "S", "W", "S", "S", "W", "S", "S", "W", "S", "S", "W", "S", "S", "W", "S", "S", "W", "S", "S", "Ag", "Ag", "Ag", "Ag", "Ag", "Ag", "Ag", "Ag", "Ag", "Ag", "Ag", "Ag", "Ag", "Ag", "Ag", "Ag", "Ag", "Ag", "Ag", "Ag", "Ag", "Ag", "Ag", "Ag", "Ag", "Ag", "Ag", "Ag", "Ag", "Ag", "Ag", "Ag", "Ag", "Ag", "Ag", "Ag", "Ag", "Ag", "Ag", "Ag", "Ag", "Ag", "Ag", "Ag", "Ag", "Ag", "Ag", "Ag", "Ag", "Ag", "Ag", "Ag", "Ag", "Ag", "Ag", "Ag", "Ag", "Ag", "Ag", "Ag", "Ag", "Ag", "Ag", "Ag", "Ag", "Ag", "Ag", "Ag", "Ag", "Ag", "Ag", "Ag", "Ag", "Ag", "Ag", "Ag", "Ag", "Ag", "Ag", "Ag"], "positions_A": [[-15.475, -7.22, 20.856], [-15.47, -5.391, 22.421], [-15.482, -5.394, 19.288], [-17.058, -4.479, 20.862], [-17.05, -2.646, 22.424], [-17.054, -2.654, 19.291], [-18.635, -1.732, 20.861], [-18.637, 0.103, 22.421], [-18.629, 0.094, 19.286], [-13.887, -4.474, 20.854], [-13.885, -2.644, 22.415], [-13.887, -2.646, 19.283], [-15.471, -1.73, 20.854], [-15.472, 0.101, 22.42], [-15.468, 0.107, 19.286], [-17.054, 1.018, 20.854], [-17.057, 2.848, 22.421], [-17.056, 2.854, 19.288], [-12.302, -1.728, 20.852], [-12.307, 0.099, 22.421], [-12.308, 0.107, 19.288], [-13.89, 1.021, 20.858], [-13.89, 2.849, 22.427], [-13.886, 2.859, 19.294], [-15.471, 3.768, 20.86], [-15.471, 5.598, 22.422], [-15.465, 5.597, 19.288], [-9.129, -1.73, 20.854], [-9.134, 0.098, 22.421], [-9.139, 0.096, 19.287], [-10.723, 1.015, 20.86], [-10.718, 2.843, 22.429], [-10.725, 2.844, 19.296], [-12.302, 3.763, 20.866], [-12.299, 5.595, 22.428], [-12.292, 5.588, 19.295], [-13.881, 6.509, 20.859], [-13.886, 8.34, 22.418], [-13.878, 8.332, 19.285], [-2.34, 8.248, 16.571], [-4.354, 6.167, 16.563], [-1.619, 5.485, 16.571], [-6.345, 4.132, 16.564], [-3.596, 3.395, 16.569], [-0.825, 2.744, 16.57], [-8.295, 2.091, 16.57], [-5.546, 1.34, 16.571], [-2.765, 0.644, 16.571], [0.029, 0.014, 16.57], [-7.528, -0.682, 16.569], [-4.746, -1.399, 16.57], [-1.937, -2.074, 16.568], [-6.773, -3.411, 16.573], [-3.96, -4.101, 16.564], [-5.954, -6.131, 16.569], [-9.905, 1.601, 14.198], [-3.962, 7.777, 14.198], [-9.112, -1.144, 14.198], [-5.943, 5.719, 14.198], [-3.17, 5.032, 14.198], [-8.32, -3.889, 14.198], [-7.924, 3.66, 14.198], [-5.15, 2.974, 14.198], [-2.377, 2.287, 14.198], [-7.528, -6.634, 14.198], [-7.132, 0.915, 14.198], [-4.358, 0.229, 14.198], [-1.585, -0.458, 14.198], [-6.339, -1.83, 14.198], [-3.566, -2.516, 14.198], [-5.547, -4.575, 14.198], [-9.509, 3.202, 11.805], [-3.566, 9.378, 11.805], [-8.716, 0.458, 11.805], [-5.547, 7.32, 11.805], [-2.773, 6.634, 11.805], [-7.924, -2.287, 11.805], [-7.528, 5.261, 11.805], [-4.754, 4.575, 11.805], [-1.981, 3.889, 11.805], [-7.132, -5.032, 11.805], [-6.735, 2.516, 11.805], [-3.962, 1.83, 11.805], [-1.189, 1.144, 11.805], [-5.943, -0.229, 11.805], [-3.17, -0.915, 11.805], [-5.15, -2.974, 11.805], [-5.943, -6.176, 9.406], [0.0, 0.0, 9.406], [-8.32, 2.059, 9.406], [-1.981, -2.059, 9.406], [-2.377, 8.235, 9.406], [-7.528, -0.686, 9.406], [-3.962, -4.117, 9.406], [-4.358, 6.176, 9.406], [-1.585, 5.49, 9.406], [-6.735, -3.431, 9.406], [-6.339, 4.117, 9.406], [-3.566, 3.431, 9.406], [-0.792, 2.745, 9.406], [-5.547, 1.372, 9.406], [-2.773, 0.686, 9.406], [-4.754, -1.372, 9.406], [-5.547, -4.575, 7.0], [-7.528, -6.634, 7.0], [-7.924, 3.66, 7.0], [-1.585, -0.458, 7.0], [-9.905, 1.601, 7.0], [-7.132, 0.915, 7.0], [-3.566, -2.516, 7.0], [-3.962, 7.777, 7.0], [-9.112, -1.144, 7.0], [-6.339, -1.83, 7.0], [-5.943, 5.719, 7.0], [-3.17, 5.032, 7.0], [-8.32, -3.889, 7.0], [-5.15, 2.974, 7.0], [-2.377, 2.287, 7.0], [-4.358, 0.229, 7.0]]}, "structure_after_dft": {"cell_A": [[-3.17, 10.98, 0.0], [-7.924, -8.235, 0.0], [0.0, 0.0, 29.429]], "symbols": ["W", "S", "S", "W", "S", "S", "W", "S", "S", "W", "S", "S", "W", "S", "S", "W", "S", "S", "W", "S", "S", "W", "S", "S", "W", "S", "S", "W", "S", "S", "W", "S", "S", "W", "S", "S", "W", "S", "S", "Ag", "Ag", "Ag", "Ag", "Ag", "Ag", "Ag", "Ag", "Ag", "Ag", "Ag", "Ag", "Ag", "Ag", "Ag", "Ag", "Ag", "Ag", "Ag", "Ag", "Ag", "Ag", "Ag", "Ag", "Ag", "Ag", "Ag", "Ag", "Ag", "Ag", "Ag", "Ag", "Ag", "Ag", "Ag", "Ag", "Ag", "Ag", "Ag", "Ag", "Ag", "Ag", "Ag", "Ag", "Ag", "Ag", "Ag", "Ag", "Ag", "Ag", "Ag", "Ag", "Ag", "Ag", "Ag", "Ag", "Ag", "Ag", "Ag", "Ag", "Ag", "Ag", "Ag", "Ag", "Ag", "Ag", "Ag", "Ag", "Ag", "Ag", "Ag", "Ag", "Ag", "Ag", "Ag", "Ag", "Ag", "Ag", "Ag", "Ag"], "positions_A": [[-15.472, -7.22, 20.836], [-15.467, -5.388, 22.397], [-15.478, -5.398, 19.26], [-17.056, -4.479, 20.835], [-17.049, -2.646, 22.397], [-17.056, -2.654, 19.262], [-18.634, -1.729, 20.836], [-18.637, 0.102, 22.4], [-18.63, 0.099, 19.261], [-13.884, -4.474, 20.828], [-13.884, -2.643, 22.39], [-13.887, -2.645, 19.255], [-15.47, -1.729, 20.828], [-15.471, 0.1, 22.396], [-15.474, 0.111, 19.258], [-17.055, 1.02, 20.836], [-17.055, 2.849, 22.401], [-17.057, 2.853, 19.26], [-12.301, -1.726, 20.826], [-12.306, 0.1, 22.395], [-12.309, 0.112, 19.259], [-13.89, 1.022, 20.833], [-13.888, 2.85, 22.4], [-13.888, 2.861, 19.264], [-15.471, 3.767, 20.835], [-15.469, 5.599, 22.396], [-15.462, 5.596, 19.259], [-9.127, -1.727, 20.834], [-9.134, 0.101, 22.4], [-9.136, 0.099, 19.26], [-10.72, 1.016, 20.835], [-10.717, 2.844, 22.4], [-10.724, 2.844, 19.266], [-12.301, 3.764, 20.838], [-12.298, 5.595, 22.4], [-12.29, 5.591, 19.266], [-13.88, 6.511, 20.832], [-13.887, 8.341, 22.395], [-13.873, 8.338, 19.258], [-2.34, 8.235, 16.511], [-4.352, 6.163, 16.488], [-1.61, 5.478, 16.51], [-6.351, 4.135, 16.493], [-3.599, 3.399, 16.516], [-0.82, 2.745, 16.534], [-8.305, 2.089, 16.517], [-5.555, 1.354, 16.508], [-2.767, 0.653, 16.532], [0.028, 0.012, 16.534], [-7.525, -0.683, 16.502], [-4.74, -1.385, 16.509], [-1.934, -2.074, 16.517], [-6.758, -3.406, 16.515], [-3.952, -4.096, 16.494], [-5.952, -6.127, 16.525], [-9.905, 1.601, 14.152], [-3.962, 7.777, 14.152], [-9.112, -1.144, 14.152], [-5.943, 5.719, 14.152], [-3.17, 5.032, 14.152], [-8.32, -3.889, 14.152], [-7.924, 3.66, 14.152], [-5.15, 2.974, 14.152], [-2.377, 2.287, 14.152], [-7.528, -6.634, 14.152], [-7.132, 0.915, 14.152], [-4.358, 0.229, 14.152], [-1.585, -0.458, 14.152], [-6.339, -1.83, 14.152], [-3.566, -2.516, 14.152], [-5.547, -4.575, 14.152], [-9.509, 3.202, 11.816], [-3.566, 9.378, 11.816], [-8.716, 0.458, 11.816], [-5.547, 7.32, 11.816], [-2.773, 6.634, 11.816], [-7.924, -2.287, 11.816], [-7.528, 5.261, 11.816], [-4.754, 4.575, 11.816], [-1.981, 3.889, 11.816], [-7.132, -5.032, 11.816], [-6.735, 2.516, 11.816], [-3.962, 1.83, 11.816], [-1.189, 1.144, 11.816], [-5.943, -0.229, 11.816], [-3.17, -0.915, 11.816], [-5.15, -2.974, 11.816], [-5.943, -6.176, 9.47], [0.0, 0.0, 9.47], [-8.32, 2.059, 9.47], [-1.981, -2.059, 9.47], [-2.377, 8.235, 9.47], [-7.528, -0.686, 9.47], [-3.962, -4.117, 9.47], [-4.358, 6.176, 9.47], [-1.585, 5.49, 9.47], [-6.735, -3.431, 9.47], [-6.339, 4.117, 9.47], [-3.566, 3.431, 9.47], [-0.792, 2.745, 9.47], [-5.547, 1.372, 9.47], [-2.773, 0.686, 9.47], [-4.754, -1.372, 9.47], [-5.547, -4.575, 7.087], [-7.528, -6.634, 7.087], [-7.924, 3.66, 7.087], [-1.585, -0.458, 7.087], [-9.905, 1.601, 7.087], [-7.132, 0.915, 7.087], [-3.566, -2.516, 7.087], [-3.962, 7.777, 7.087], [-9.112, -1.144, 7.087], [-6.339, -1.83, 7.087], [-5.943, 5.719, 7.087], [-3.17, 5.032, 7.087], [-8.32, -3.889, 7.087], [-5.15, 2.974, 7.087], [-2.377, 2.287, 7.087], [-4.358, 0.229, 7.087]]}}], "run_times": ["starting structure from the learned potential PET-MAD, 2 runs (103 to 119 atoms): 45 to 51 s each on 16 vCPUs (AMD EPYC, Intel Xeon).", "r²SCAN+rVV10 relaxation in our DFT code, 2 runs (103 to 119 atoms): 342 to 599 s each on 60 vCPUs (AMD EPYC).", "r²SCAN+rVV10 single point in our DFT code, 2 runs (103 to 119 atoms): 466 to 528 s each on 60 vCPUs (AMD EPYC).", "r²SCAN+rVV10 single points on the whole and its two parts in our DFT code, 2 runs (103 to 119 atoms): 170 to 557 s each on 60 vCPUs (AMD EPYC)."]}